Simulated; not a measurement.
{"formula": "CdSc2Se4", "space_group": "Fd-3m", "property": "lattice thermal conductivity", "of": {"temperature_K": 300}, "method": {"name": "the phonons' Boltzmann equation with three-phonon, four-phonon and isotope scattering, and wave-like tunnelling between branches, on forces from r²SCAN+rVV10", "program": "The DFT code, phono3py 4.13 and FourPhonon 1.3, with our own scripts for the force constants", "known_error": "In our test of r²SCAN near 300 K on 44 crystals that are bonded in three dimensions, it lay typically 13% above single crystals' measured values and 50% above polycrystals', and one in ten was off by a factor of 2."}, "notes": ["The crystal is taken as perfectly ordered, and any mixing of its elements on one kind of site, as in a solid solution, would usually lower the conductivity, and greatly if their masses differ widely.", "The conductivity is a mean over directions, for the perfect lattice as it is at 0 K, whether or not that survives to this temperature.", "The force constants were fitted to the forces in 44 randomly displaced supercells, with Born charges found by perturbation theory with r²SCAN.", "The strongest bonds set the cubic forces' share, which says little of a loosely held atom.", "The carriers' medians are weighted by the heat that each mode carries, and that of the free path needn't be the product of the other two. These medians follow whichever modes still carry the heat, so more scattering can raise them.", "Branches are counted from the lowest at each wavevector.", "The phonons' mesh has 729 wavevectors, and a listed mode's share of the heat is that of all its equivalent wavevectors together. The modes nearest Γ also stand for the longer waves that the mesh misses, so their shares, and those of the lowest frequencies, depend on the mesh.", "Tunnelling between branches is in the conductivity, and is left out of the shares of the heat and of the medians.", "Wavevectors q are in the reciprocal axes of the conventional cell."], "caution": "The crystal's structure or ground state is in some doubt; see the notes after the results.", "structure": {"origin_choice": 2, "cell": {"a": 11.229}, "sites": [["Cd", "8a", 0.125, 0.125, 0.125], ["Sc", "16d", 0.5, 0.5, 0.5], ["Se", "32e", 0.2596, 0.2596, 0.2596]], "relaxed_in": "r²SCAN+rVV10", "starting_structure": "a calculated one from the Materials Project"}, "values": {"conductivity_W_per_m_K": 4.9, "isotopically_pure_conductivity_W_per_m_K": 5.0, "conductivity_in_100_nm_grains_W_per_m_K": 2.6, "frequency_below_which_heat_is_carried_in_100_nm_grains_cm-1": {"50%": 47, "90%": 202}, "percent_of_heat_by_the_lowest_three_branches_in_100_nm_grains": 58, "lattice_thermal_diffusivity_mm2_per_s": 3.2, "isochoric_heat_capacity_MJ_per_m3_K": 1.55, "heat_carriers": {"median_free_path_nm": 97, "median_speed_km_per_s": 2.1, "median_lifetime_ps": 34, "percent_of_heat_capacity_that_carries_half_the_heat": 0.6}, "frequency_below_which_heat_is_carried_cm-1": {"50%": 31, "90%": 103}, "percent_of_heat_by_frequency_cm-1": {"0 to 25": 31, "25 to 50": 43, "50 to 75": 6, "75 to 100": 8, "100 to 125": 3, "125 to 150": 2, "150 to 175": 0, "175 to 200": 0, "200 to 225": 2, "over 225": 3}, "percent_of_heat_by_branch": {"1": 23, "2": 31, "3": 23, "4": 1, "5": 2, "6": 1, "7 to 42": 20}, "modes_that_carry_the_most_heat": [{"branch": 3, "at": "q = (1/9, 1/9, 1/9)", "equivalent_wavevectors": 8, "frequency_cm-1": 27, "speed_km_per_s": 4.6, "lifetime_ps": 89, "percent_of_heat": 9.4}, {"branch": 1, "at": "q = (2/9, 0, 0)", "equivalent_wavevectors": 6, "frequency_cm-1": 16, "speed_km_per_s": 2.3, "lifetime_ps": 260, "percent_of_heat": 4.9}, {"branch": 2, "at": "q = (2/9, 0, 0)", "equivalent_wavevectors": 6, "frequency_cm-1": 16, "speed_km_per_s": 2.3, "lifetime_ps": 260, "percent_of_heat": 4.9}, {"branch": 2, "at": "q = (2/9, 2/9, 0)", "equivalent_wavevectors": 12, "frequency_cm-1": 22, "speed_km_per_s": 2.3, "lifetime_ps": 140, "percent_of_heat": 4.5}, {"branch": 3, "at": "q = (1/3, 1/9, 1/9)", "equivalent_wavevectors": 24, "frequency_cm-1": 47, "speed_km_per_s": 4.0, "lifetime_ps": 25, "percent_of_heat": 4.2}, {"branch": 2, "at": "q = (1/3, 1/9, 1/9)", "equivalent_wavevectors": 24, "frequency_cm-1": 24, "speed_km_per_s": 2.0, "lifetime_ps": 90, "percent_of_heat": 3.9}, {"branch": 1, "at": "q = (1/3, 1/9, 1/9)", "equivalent_wavevectors": 24, "frequency_cm-1": 22, "speed_km_per_s": 2.3, "lifetime_ps": 63, "percent_of_heat": 3.6}, {"branch": 3, "at": "q = (2/9, 2/9, 0)", "equivalent_wavevectors": 12, "frequency_cm-1": 41, "speed_km_per_s": 4.1, "lifetime_ps": 34, "percent_of_heat": 3.3}], "heat_capacity_weighted_anharmonic_linewidth_percent_of_frequency": 1.6, "cubic_forces_at_classical_thermal_displacements_percent_of_harmonic": 20, "four_phonon_percent_of_heat_carrying_phonons_scattering": 11, "tunnelling_percent_of_conductivity": 5}, "ground_state": {"method": "r²SCAN+rVV10", "program": "dft", "energy_above_hull_meV_per_atom": 0, "magnetic_order": "none"}, "notes_on_the_results": {"notes": ["The conductivity would be 12% higher without four-phonon scattering, and 1% lower in the relaxation-time approximation.", "Our own correction for the longest sound waves, which phono3py's mesh samples poorly, gives 14% of the conductivity.", "The grains' walls are taken to scatter every phonon. The conductivity in grains includes 0.23 W/(m K) of tunnelling, which was calculated again with the walls' scattering added to the modes' widths.", "Tunnelling isn't calculated again for the mean values without four-phonon scattering and with one isotope of each element, but is held at 0.26 W/(m K).", "By the fitted force constants, the lowest optical mode at Γ is 62 cm⁻¹, with 46% of its kinetic energy on Se, 42% on Cd and 12% on Sc; and the lowest mode of the waves that double the cell, at L, is 36 cm⁻¹, moving the atoms mostly across the wavevector, with 63% of its kinetic energy on Se, 20% on Sc and 18% on Cd. Under 40 cm⁻¹ the fit can be off by tens of cm⁻¹, and can hide a weak instability. A mode can be low because its atoms are heavy, so these shares needn't show which atom is held most loosely.", "A separate calculation of its harmonic spectrum, by frozen waves, found no imaginary mode at its own wavevectors.", "The remaining notes are on the crystal's structure and ground state.", "At its size, the gap in r²SCAN+rVV10 is typically 20 to 40% too narrow, by our tests, and can be under half the real one."]}, "run_times": {"this_property": ["Drawing of randomly displaced supercells: 1 s on 4 vCPUs (AMD EPYC).", "r²SCAN+rVV10 single point, 48 runs: from 8 s (42 atoms, 4 k-points) to 40 s (70 atoms, 12 k-points) on 16 vCPUs (AMD EPYC), summing to 16 min.", "r²SCAN DFPT permittivity and Born charges with their ground state (14 atoms, 4×4×4 k-mesh, 6×6×6 k-mesh for the density and further k-points of its own for the field's response): 36 s on 16 vCPUs (AMD EPYC).", "phono3py and FourPhonon, phonon Boltzmann transport with three-phonon scattering and randomly sampled four-phonon processes, after a fit of force constants to given forces (14 atoms, 729 three-phonon q-points): 87 s on 16 vCPUs (AMD EPYC).", "Together these used 4.8 vCPU-hours."]}}